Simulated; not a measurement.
{"formula": "Tl5Se2I", "space_group": "I4/mcm", "property": "band gap under pressure", "method": {"name": "r²SCAN+rVV10, from cells of slightly less and more volume with the shape and atoms relaxed, at 0 K", "program": "dft", "known_error": "In our tests of r²SCAN on nine mostly stiff crystals without moments, the gap's dE/d ln V was on average 1.0 eV from the measured one and its dE/dP 7 meV per GPa, though a soft crystal's error per GPa can be many times that."}, "notes": ["The slopes leave out spin–orbit coupling, which can change them.", "The remaining notes are on the crystal's structure and ground state.", "Without spin–orbit coupling, a narrow gap in r²SCAN+rVV10 of a compound of Sb, Te, Hg or Tl can be too wide as well as too narrow.", "With spin–orbit coupling a gap in r²SCAN+rVV10 is usually too narrow, so it needn't be nearer the real one than the gap without."], "structure": {"cell": {"a": 8.671, "c": 13.521}, "sites": [["Tl", "4c", 0, 0, 0], ["Tl", "16l", 0.1436, 0.6436, 0.1399], ["Se", "8h", 0.3385, 0.8385, 0], ["I", "4a", 0, 0, 0.25]], "relaxed_in": "r²SCAN+rVV10", "starting_structure": "a calculated one from the Materials Project"}, "values": {"gap_slope_with_pressure_meV_per_GPa": -70.9, "gap_slope_with_log_volume_eV": 1.69, "least_direct_gap_slope_with_log_volume_eV": 1.69, "hydrostatic_bulk_modulus_GPa": 23.9}, "ground_state": {"method": "r²SCAN+rVV10", "program": "dft", "energy_above_hull_meV_per_atom": 0, "band_gap_eV": 0.91, "band_gap_with_spin_orbit_eV": 0.73, "magnetic_order": "none"}, "notes_on_the_results": {"notes": ["With 2% less and more volume (steps of 0.02 in ln V), and the shape and atoms relaxed, the pressure changes by +0.51 and −0.45 GPa, which is a bulk modulus of 23.9 GPa. Each 1% of volume changes a by 0.24% and c by 0.52%.", "The r²SCAN+rVV10 gap changes by −35 meV when squeezed and by +33 meV when stretched, so dE/d ln V is 1.69 eV and dE/dP is −70.9 meV per GPa.", "The gap stays direct, so the least direct gap has nearly the same slope."]}, "run_times": {"this_property": ["r²SCAN+rVV10 relaxation in a fixed cell, 5 runs (16 atoms, 75 k-points): from 8 s (1 step) to 16 s (3 steps) on 16 vCPUs (AMD EPYC), summing to 57 s.", "r²SCAN+rVV10 single point with band energies, 3 runs (16 atoms, 75 k-points, bands at 32 k-points): 10 to 15 s each on 16 vCPUs (AMD EPYC), summing to 38 s.", "Together these used 25 vCPU-minutes."]}}